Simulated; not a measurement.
{"formula": "Co3Ir2Pt2", "space_group": "C2/m", "property": "electric field gradients and quadrupole couplings", "method": {"name": "r²SCAN", "program": "dft", "known_error": "These runs use the DFT code's usual PAW data, as the ground state did."}, "notes": ["The gradients are for atoms at rest. Vzz is the tensor's principal value of largest size. A coupling is the size of eQVzz/h, for the isotope's tabulated quadrupole moment Q (Stone, IAEA, INDC(NDS)-0833, 2021). A site's number counts its element's sites in the structure's order.", "Spin–orbit coupling is left out, which can move the gradients at and beside Ir and Pt. In our tests it moved some heavy elements' by next to nothing, and Bi's in Bi₂Se₃ by over half.", "We haven't compared a gradient at Pt with measurement, so the known error doesn't cover it.", "The gradients are those of the magnetic state, whose order, uneven filling of the orbitals or slight distortion can give a site a gradient or an asymmetry that the structure's symmetry forbids. Where it makes a site's atoms differ, the largest is given. An NQR line leaves out the hyperfine field of that order, which would split it.", "The remaining notes are on the crystal's structure and ground state.", "r²SCAN puts the magnetic metals Cr, Fe and Co too low in energy beside many of their compounds, so one that has been made can seem unstable, most of all where that element is among its competing phases.", "r²SCAN can give a metal moments that are too large, or that the real one lacks, and can choose the wrong order."], "caution": "Some of these results are doubtful; see the notes after them.", "values": {"sites": {"Co1": {"Vzz_1e21_V_per_m2": 5.52, "asymmetry": 0.5, "isotope": "59Co", "quadrupole_coupling_size_MHz": 56.1, "highest_NQR_line_MHz": 11.7}, "Co2": {"Vzz_1e21_V_per_m2": 3.96, "asymmetry": 0.11, "isotope": "59Co", "quadrupole_coupling_size_MHz": 40.3, "highest_NQR_line_MHz": 8.62}, "Ir": {"Vzz_1e21_V_per_m2": 2.85, "asymmetry": 0.91, "Vzz_axis": "at 14° to its shortest bond (to Ir)", "isotope": "191Ir", "quadrupole_coupling_size_MHz": 56.1, "highest_NQR_line_MHz": 31.7}, "Pt": {"Vzz_1e21_V_per_m2": 6.28, "asymmetry": 0.39}}}, "structure": {"cell": {"a": 8.374, "b": 3.811, "c": 5.911, "beta": 97.99}, "sites": [["Co", "2a", 0, 0, 0], ["Co", "4i", 0.4295, 0, 0.2945], ["Ir", "4i", 0.1387, 0, 0.4289], ["Pt", "4i", 0.2906, 0, 0.8617]], "relaxed_in": "r²SCAN", "starting_structure": "a calculated one from the Alexandria database"}, "ground_state": {"method": "r²SCAN", "program": "dft", "energy_above_hull_meV_per_atom": 77, "magnetic_order": "ferromagnetic"}, "notes_on_the_results": {"notes": ["By Löwdin's projections in the DFT code, Ir's d orbitals hold 8.00 electrons, and dxy + dx²−y² − (dxz + dyz)/2 − dz² is +0.09, with z along the axis of Vzz. These counts move charge from anions to cations, so they compare only between sites with like neighbours, and to about 0.03 electron. A positive imbalance makes Vzz more positive, but uneven p orbitals, which aren't counted, often outweigh it.", "The gradient at Pt is what is left of large parts that cancel.", "The gradient at Ir is less sure than the known error says.", "At Co1, Co2 and Pt, a coarser mesh of k-points may change the gradient by up to a quarter, or by 0.04 × 10²¹ V/m² where it is small.", "Where the asymmetry is near 1, Vzz's sign and axis say little."]}, "run_times": {"this_property": ["r²SCAN single point with electric field gradients (7 atoms, 4,608 k-points, spin-polarised): 5.0 min on 16 vCPUs (Intel Xeon).", "r²SCAN single point with electric field gradients on a coarser k-mesh as a check (7 atoms, 2,160 k-points, spin-polarised): 1.7 min on 16 vCPUs (Intel Xeon).", "r²SCAN single point (7 atoms, 1,120 k-points, spin-polarised): 91 s on 16 vCPUs (Intel Xeon).", "Together these used 2.2 vCPU-hours."]}}